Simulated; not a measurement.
{"formula": "Cu2SO4", "space_group": "Fddd", "property": "vacancy", "of": {"defect": "S vacancy", "charge": 0}, "method": {"name": "r²SCAN+rVV10 supercell, relaxed in a fixed cell", "program": "dft", "known_error": "In 25 pure metals the vacancy's energy was 0.3 eV from the measured one on average and up to 1.1 eV off, and five vacancies other than O's in compounds with a gap were 0.2 to 1.1 eV too low; no alloy or metallic compound was checked, and of magnetic compounds only two oxides, whose O vacancies were 0.3 and 0.9 eV too high."}, "notes": ["Only the neutral defect was calculated, though in a crystal with a gap a charged one may cost less.", "The remaining notes are on the crystal's structure and ground state.", "r²SCAN binds monovalent Cu in oxides too weakly against divalent Cu and the metal, by about 0.1 eV for each Cu atom in our test against measurement. So it makes Cu₂O unstable against CuO and Cu, though the real one is stable.", "r²SCAN+rVV10 puts Cu's and Ag's filled d levels too high, so such a compound's gap is typically 0.8 to 1.5 eV too narrow, and can close."], "caution": "Some of these results are doubtful; see the notes after them.", "values": {"formation_energy_with_its_atom_put_in_its_element_eV": null, "element_as": null, "change_of_net_moment_muB": null}, "structure": {"origin_choice": 2, "cell": {"a": 4.298, "b": 10.918, "c": 14.479}, "sites": [["Cu", "16g", 0.125, 0.125, 0.4303], ["S", "8a", 0.125, 0.125, 0.125], ["O", "32h", 0.0709, 0.2971, 0.4355]], "relaxed_in": "r²SCAN+rVV10", "starting_structure": "a calculated one from the Materials Project"}, "ground_state": {"method": "r²SCAN+rVV10", "program": "dft", "energy_above_hull_meV_per_atom": 86, "magnetic_order": "none"}, "notes_on_the_results": {"notes": ["Those differ slightly, which adds to the error of any difference between the runs, and can by itself fail a check.", "Its energy isn't settled. Of the 35 atoms over 5.3 Å away, it moves 6 by more than the 0.5 Å that is allowed. The largest such move is O's 0.67 Å, so the supercell may be too small for it, or the crystal unstable. In a supercell of 84 atoms that repeats every 10.0 Å, the calculation gave 2.49 eV for the vacancy, against orthorhombic S₈ (space group Fddd). That is after 0.04 eV was taken off, by an estimate, for electrons or holes that crowd the bands. A lone vacancy's energy in this crystal may be very different, so nothing here counts as a value. A learned potential (PET-OMat) gave DFT its first guess. Six further starting structures for DFT had a new bond or two between the vacancy's anions, or one anion moved into the empty site. Those gave no clearly lower form."]}, "run_times": {"this_property": ["The learned potential PET-OMat, relaxations of a supercell with a vacancy (83 atoms, 1 defect position): 3.6 min on 16 vCPUs (AMD EPYC).", "r²SCAN+rVV10 relaxation in a fixed cell, 20 runs (9 k-points): from 72 s (84 atoms, 11 steps) to 6.5 min (83 atoms, 18 steps) on 16 vCPUs (Intel Xeon), summing to 65 min.", "r²SCAN+rVV10 single point, 28 runs (83 atoms, spin-polarised): from 48 s (9 k-points) to 3.0 min (18 k-points) on 16 vCPUs, summing to 47 min.", "r²SCAN+rVV10 single point, 2 runs (14 atoms): 20 s (108 k-points) and 25 s (54 k-points) on 4 vCPUs (Intel Xeon).", "r²SCAN+rVV10 single point (83 atoms, 9 k-points, spin-polarised): 1.8 min on 32 vCPUs (Intel Xeon).", "r²SCAN+rVV10 single point, 6 runs (83 atoms, 9 k-points, spin-polarised): 6.5 to 9.9 min each on 16 vCPUs (Intel Xeon), summing to 51 min.", "Together these used 45 vCPU-hours.", "Its runs, timed or not, include those on the perfect crystal, but not any shared ones behind its element's energy."]}}